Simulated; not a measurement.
{"formula": "BaIn2Sn8", "space_group": "C2/m", "property": "orbital make-up of the electronic states", "method": {"name": "r²SCAN, with Löwdin's projections of the states", "program": "our DFT code", "known_error": "In our tests on 61 crystals, our DFT code and VASP agreed within 0.05 eV on a centre and 1 point on a share nine times in ten, but another choice of orbitals often changes a share by 10 to 60% of itself, and typically moves a centre by 0.1 eV, or by 0.3 for an early metal's d and 0.7 for a metal's p."}, "notes": ["Our DFT code projects the states on free atoms' orbitals, made orthogonal by Löwdin's method, and our own script averages over energy, so counts and shares are approximate.", "A shell's centre is the mean energy of the middle 80% of its filled states, over all its element's atoms, and its marks are the means around their 10% and 90% points. Its count includes its share of the bonds, so a formally empty shell has one too.", "Energies are from the Fermi level, and states are counted down to −17 eV. A shell may have gaps between its marks, so its centre is a mean and needn't be a level. Weight in a distant band can pull a mark far out, and the centre too.", "Densities of states are of both spins, and are converged to about 5%, except beside narrow peaks and in dips. Those at the Fermi level are averaged over about 0.1 eV, so beside a steep edge they take in its tail.", "The rest of the states lies in shells that aren't named, such as most elements' outer s, or in no orbital, as between the atoms. Most metals' empty p shells aren't projected on, so their neighbours' counts and shares take in part of that weight.", "The empty d shell of Ba is projected on for the shares, and not for the counts.", "The d shell of Ba is wide enough to take in part of the neighbours' states, so its weight at the Fermi level can be too high.", "These states are calculated without spin–orbit coupling, which would split Ba 5p, In 5p and Sn 5p.", "The remaining notes are on the crystal's structure and ground state.", "r²SCAN puts grey tin, the reference for Sn, about 0.1 eV per atom too far below white tin, the metal (against the real difference in Mehl et al., arXiv:2010.07168). So a metal's formation energy can be about 0.1 eV too high for each Sn atom, as our fit to measured intermetallics also finds, with a wide scatter. That changes its energy above the hull only where elemental Sn is a competing phase."], "caution": "The crystal's structure or ground state is in some doubt; see the notes after the results.", "structure": {"cell": {"a": 8.247, "b": 7.07, "c": 11.622, "beta": 98.29}, "sites": [["Ba", "2a", 0, 0, 0], ["In", "4i", 0.3726, 0, 0.5812], ["Sn", "4i", 0.0892, 0, 0.3753], ["Sn", "4i", 0.4466, 0, 0.8741], ["Sn", "8j", 0.1796, 0.2591, 0.7525]], "relaxed_in": "r²SCAN", "starting_structure": "a calculated one from the Alexandria database"}, "values": {"filled_shells": {"Ba 5p": {"electrons_per_atom": 6.0, "centre_eV": -14.65, "lower_mark_eV": -14.7, "upper_mark_eV": -14.6}, "In 5s": {"electrons_per_atom": 1.4, "centre_eV": -4.6, "lower_mark_eV": -8.0, "upper_mark_eV": -1.3}, "In 5p": {"electrons_per_atom": 1.6, "centre_eV": -3.77, "lower_mark_eV": -9.3, "upper_mark_eV": -0.6}, "Sn 5s": {"electrons_per_atom": 1.6, "centre_eV": -6.96, "lower_mark_eV": -10.0, "upper_mark_eV": -2.2}, "Sn 5p": {"electrons_per_atom": 2.6, "centre_eV": -3.11, "lower_mark_eV": -7.9, "upper_mark_eV": -0.7}}, "states_at_the_fermi_level_per_eV_per_atom": 0.41, "mean_states_per_eV_per_atom_in_ranges_from_the_fermi_level": {"−1.5 to 0 eV": 0.45, "−0.3 to 0 eV": 0.43, "0 to 0.3 eV": 0.46, "0 to 1.5 eV": 0.52}, "shares_at_the_fermi_level_percent": {"Sn 5p": 54, "Sn 5s": 16, "In 5p": 14, "Ba 5d": 7, "In 5s": 5, "the rest": 4}, "states_at_the_fermi_level_per_eV_per_atom_of_its_element": {"Ba 5d": 0.32, "In 5s": 0.11, "In 5p": 0.31, "Sn 5s": 0.091, "Sn 5p": 0.31}}, "ground_state": {"method": "r²SCAN", "program": "our DFT code", "energy_above_hull_meV_per_atom": 142, "magnetic_order": "none"}, "notes_on_the_results": {"notes": ["Within 1.5 eV of the Fermi level the density of states, per eV and atom and averaged over about 0.1 eV, is highest (0.59) at +1.00 eV. Within 1.5 eV of the Fermi level it is lowest (0.36) at −0.40 eV.", "The remaining notes are on the crystal's structure and ground state.", "The crystal's relaxation moved far from the starting structure."]}, "run_times": {"this_property": ["Our DFT code, r²SCAN single point with density of states, 2 runs (11 atoms, 147 k-points, 864-point k-mesh for the density of states): 35 to 46 s each on 16 vCPUs (AMD EPYC).", "Of these, the runs added for the analysis of the shells (methods run: r²SCAN) used 12 vCPU-minutes.", "Of these, the runs added for the analysis of the Fermi level (methods run: r²SCAN) used 9.3 vCPU-minutes.", "A calculation may also rest on runs that weren't added for it."]}}